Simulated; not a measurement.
{"formula": "SrYAgSe3", "space_group": "P2_1/m", "property": "electric field gradients and quadrupole couplings", "method": {"name": "r²SCAN+rVV10", "program": "dft", "known_error": "In our tests on 74 crystals, 83 quadrupole couplings of various elements lay typically 10% from the measured ones, and within 25% four times in five, though small ones can be far off."}, "notes": ["The gradients are for atoms at rest. Vzz is the tensor's principal value of largest size. A coupling is the size of eQVzz/h, for the isotope's tabulated quadrupole moment Q (Stone, IAEA, INDC(NDS)-0833, 2021). A site's number counts its element's sites in the structure's order.", "The remaining notes are on the crystal's structure and ground state.", "r²SCAN+rVV10 puts Cu's and Ag's filled d levels too high, so such a compound's gap is typically 0.6 to 1.1 eV too narrow, and can close."], "caution": "Some of these results are doubtful; see the notes after them.", "values": {"sites": {"Ag": {"Vzz_1e21_V_per_m2": 3.14, "asymmetry": 0.06}, "Sr": {"Vzz_1e21_V_per_m2": -1.81, "asymmetry": 0.75, "Vzz_axis": "along b", "isotope": "87Sr", "quadrupole_coupling_size_MHz": 13.3, "highest_NQR_line_MHz": 2.12}, "Y": {"Vzz_1e21_V_per_m2": -1.94, "asymmetry": 0.84}, "Se1": {"Vzz_1e21_V_per_m2": 9.22, "asymmetry": 0.21}, "Se2": {"Vzz_1e21_V_per_m2": -3.29, "asymmetry": 0.26}, "Se3": {"Vzz_1e21_V_per_m2": 13.6, "asymmetry": 0.84}}}, "structure": {"cell": {"a": 8.38, "b": 4.149, "c": 9.247, "beta": 104.41}, "sites": [["Ag", "2e", 0.0893, 0.25, 0.0846], ["Sr", "2e", 0.2, 0.25, 0.7439], ["Y", "2e", 0.6769, 0.25, 0.665], ["Se", "2e", 0.0964, 0.25, 0.3712], ["Se", "2e", 0.562, 0.25, 0.3441], ["Se", "2e", 0.7387, 0.25, 0.9837]], "relaxed_in": "r²SCAN+rVV10", "starting_structure": "a calculated one from the Alexandria database"}, "ground_state": {"method": "r²SCAN+rVV10", "program": "dft", "energy_above_hull_meV_per_atom": 0, "magnetic_order": "none"}, "notes_on_the_results": {"notes": ["Where the asymmetry is near 1, Vzz's sign and axis say little."]}, "run_times": {"this_property": ["r²SCAN+rVV10 single point with electric field gradients (12 atoms, 140 k-points): 14 s on 16 vCPUs (AMD EPYC)."]}}